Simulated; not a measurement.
{"subject": "Diffusion of one Sb adatom on monolayer MoTe₂", "series": ["Adatoms on monolayer MoTe₂, in which the adatom changes", "Sb adatoms on free-standing monolayers, in which the monolayer changes"], "substrate": "The cell has Mo₁₆Te₃₂ and one adatom, in 14.16 × 14.16 Å at 60°, and is 19.1 Å high. The sheet is free-standing, with no atom held, and its unstrained r²SCAN+rVV10 lattice constant is 3.540 Å. The clean slab was relaxed in each semilocal method, also from one random shake, which found nothing lower by over 0.02 eV.", "method": {"r²SCAN+rVV10": "Plane-wave PAW in the DFT code, with a cutoff of 450 eV (the middle of a smooth one), 2 × 2 k-points centred on Γ, Gaussian smearing of 0.01 eV extrapolated to zero, and a dipole correction. Spin is collinear, with a free moment. Each site and saddle is converged to 0.03 eV/Å on DFT's own forces, and each saddle's DFT curvature along its path is negative or nearly zero, unless a doubt says otherwise. Forces had an SCF tolerance of 1e-6 eV an atom, which is looser than the default. Each energy had the default, and the program's search for lower electronic states.", "rev-vdW-DF2": "Converged in the same way at its own lattice constant (-0.0%), with a cutoff of 420 eV. r²SCAN+rVV10's points didn't give its barriers, so it had a search of its own, from those paths.", "PBEsol": "Converged in the same way at its own lattice constant (-1.4%), with a cutoff of 420 eV. r²SCAN+rVV10's points didn't give its barriers, so it had a search of its own, from those paths.", "HSE06+D3(BJ)": "Single points on r²SCAN+rVV10's structures, at 420 eV, with the search for lower electronic states. D3 has its published weights, under which its coefficients can jump along a path, so the barriers are HSE06's without it. Only each route's highest saddle was repeated.", "search": "The learned potential PET-MAD-S v1.6.0 and then PET-OMat-S v1.0.0, corrected to this case's 95 r²SCAN+rVV10 points, proposed the structures. From 8 unlike places it found 2 sites and traced 3 paths between sites. Exchange with the surface's atoms isn't covered. Every energy here is DFT's, but which sites a saddle joins, and the stability of each point in other directions, rest on that corrected potential.", "left_out": "The energies have no zero-point or thermal part, and no spin–orbit coupling. The cell is neutral, and the surface has no defects but those named."}, "known_errors": ["Against 87 measured barriers on flat faces, mostly of metals, r²SCAN+rVV10's median error is 26% (0.08 eV), more often too high than too low, which misses our mark of 20%. Between cases that share an adatom or a substrate and differ by over 0.1 eV, it has the right order in 169 of 186 pairs, with a mean error of 47% of the mean difference. The measurements have errors too, and those of different laboratories sometimes differ severalfold. Only 9 of them aren't on metals (Ge(001), Si(001), TiO2(110), graphene), and there the median error is 31% (0.09 eV), or 26% in PBEsol.", "Against 26 measured adsorption energies of metal atoms, nearly all on metals, r²SCAN+rVV10's median error is 26% (0.53 eV; always guessing the measured median gives 15%), and it binds too strongly in 21. That misses our mark of 10%.", "A harder search from other starts, begun on another potential, was made for 10 random cases of this sort. It changed 1 of 8 barriers by over 0.03 eV (+0.03 eV), and 1 more had a value in only one of the searches. Rearranged structures are only met by chance, and it met one over 0.1 eV below the usual search's lowest in none of those cases. In one its lowest site was 0.4 eV (15%) higher.", "In 5 random cases on sheets, a wider cell changed barriers by a mean of 0.01 eV (2% of their mean size) and at most 0.02 eV, and adsorption energies by a mean of 0.03 eV (1% of their mean size) and at most 0.08 eV. In 1 case the larger cell gave no barrier."], "meanings": "An adsorption energy is from the clean slab and the free atom, and is negative where the atom binds. A barrier for hopping is the highest saddle on the lowest route that was found from the adatom's lowest site to a copy of it, less that site's energy. A structure counts as rearranged, and not as a site, if an atom of the slab has left its place, or if the adatom lies over 2 Å below where it would touch the slab from above (by covalent radii).", "doubts": ["Some of these results are doubtful; see the notes after them."], "energies_eV": {"barrier for hopping, in the easiest direction": {"PBEsol": 0.179}, "adsorption energy": {"r²SCAN+rVV10": -0.402, "rev-vdW-DF2": -0.574, "PBEsol": -0.617, "HSE06+D3(BJ)": -0.683}}, "not_found": ["r²SCAN+rVV10 has no barrier for hopping in the easiest direction, as it didn't converge on a saddle at the top of the path.", "rev-vdW-DF2 has no barrier for hopping in the easiest direction, as it didn't converge on a saddle at the top of the path."], "agreement_between_methods": ["The adsorption energy spans 0.281 eV among these 4 methods, or 49% of their mean size.", "They agree on the sign of each energy that more than one of them gives."], "rates_per_second": {"about": "At 25, 100, 250 and 400 °C, for crossing one copy of that saddle from the site that its barrier counts from, by transition-state theory with no tunnelling or recrossing. The prefactors haven't been checked against measurements, and an error of 0.1 eV in a barrier changes a rate 49-fold at 25 °C and 5.6-fold at 400 °C.", "hopping, in the easiest direction": {"prefactor": "6.2e12, 7.8e12, 1.1e13, 1.4e13 (assumed to be kT/h, so these rates may be tenfold off or more)", "PBEsol": "5.9e9, 3.0e10, 2.1e11, 6.4e11"}}, "sites_and_saddles_in_r²SCAN+rVV10": {"lowest site": {"place": "the site above Te", "nearest_neighbours_A": "1 Te at 2.70", "height_over_the_clean_slab's_outermost_atom_A": 2.58, "most_displaced_atom_of_the_slab": "Te, by 0.12 Å", "adatom's_Bader_charge_e": -0.01, "adatom's_Hirshfeld_moment_muB": 0.87, "cell's_moment_muB": 1.0, "highest_filled_and_lowest_empty_level_at_the_sampled_k_points_from_the_vacuum_eV": {"r²SCAN+rVV10": [-4.6, -4.15], "HSE06+D3(BJ)": [-4.72, -3.93]}, "atoms_around_the_adatom_A": "Sb 0.00 0.00 0.00; Te 0.03 0.04 -2.70; Te -1.75 -3.04 -2.56; Te 1.80 -3.03 -2.56; Te -3.53 0.03 -2.56; Te -1.74 3.10 -2.56; Te 3.57 0.03 -2.56; Te 1.79 3.10 -2.56"}, "other site 1": {"energy_over_the_lowest_site_eV": 0.051, "place": "a hexagon's centre", "nearest_neighbours_A": "2 Te at 3.46, 1 Te at 3.47", "height_over_the_clean_slab's_outermost_atom_A": 2.79, "most_displaced_atom_of_the_slab": "Mo, by 0.02 Å", "adatom's_Bader_charge_e": 0.04, "adatom's_Hirshfeld_moment_muB": 2.29, "cell's_moment_muB": 3.0, "highest_filled_and_lowest_empty_level_at_the_sampled_k_points_from_the_vacuum_eV": {"r²SCAN+rVV10": [-4.94, -3.92]}, "atoms_around_the_adatom_A": "Sb 0.00 0.00 0.00; Te -1.77 -1.02 -2.79; Te 1.78 -1.02 -2.79; Te 0.00 2.06 -2.79; Te 0.00 -4.09 -2.79; Te -3.54 2.05 -2.79; Te 3.55 2.05 -2.78"}}, "in_the_other_searches": {"rev-vdW-DF2": {"lowest site": {"place": "the site above Te", "nearest_neighbours_A": "1 Te at 2.72", "size_of_the_adatom's_moment_muB": 0.83}}, "PBEsol": {"lowest site": {"place": "0.7 Å from the site above Te", "nearest_neighbours_A": "1 Te at 2.69", "size_of_the_adatom's_moment_muB": 0.72}, "saddle of the easiest hop": {"place": "0.9 Å from a hexagon's centre", "nearest_neighbours_A": "1 Te at 2.84, 1 Te at 2.85", "size_of_the_adatom's_moment_muB": 0.32}}}, "clean_surface": {"band_edges_on_a_Γ_centred_3x3_mesh_from_the_vacuum_eV": {"r²SCAN+rVV10": [-5.07, -3.9], "HSE06+D3(BJ)": [-5.21, -3.7]}, "the_same_at_the_k_points_of_the_adatom's_runs,_which_can_miss_the_edges": {"r²SCAN+rVV10": [-5.17, -3.78], "HSE06+D3(BJ)": [-5.31, -3.57]}}, "free_atom": {"moment_muB": {"r²SCAN+rVV10": 3.0, "rev-vdW-DF2": 3.0, "PBEsol": 3.0, "HSE06+D3(BJ)": 3.0}}, "notes_on_the_results": {"doubts": ["The search in PBEsol ended with a site or path that DFT hadn't converged and that might change a barrier."]}, "run_times": ["r²SCAN+rVV10 scan of a sheet's lattice constant in the DFT code (3 atoms): 17 s on 8 vCPUs (AMD EPYC).", "r²SCAN+rVV10 relaxation of a clean slab (48 atoms): 219 s on 16 vCPUs (AMD EPYC).", "search for sites and paths on the learned potential PET-MAD-S v1.6.0 (49 atoms): 37 s on 8 vCPUs (Intel Xeon).", "r²SCAN+rVV10 single points that steer the search in the DFT code, 4 runs (49 atoms): 17 to 58 s each on one H100.", "search for sites and paths on the learned potential PET-OMat-S v1.0.0, corrected to the DFT points so far, 25 runs (49 atoms): 54 to 442 s each on 8 vCPUs (AMD EPYC, Intel Xeon).", "r²SCAN+rVV10 points that settle a minimum, and its search for lower states, in the DFT code, 4 runs (49 atoms): 43 to 84 s each on one H100.", "r²SCAN+rVV10 points that settle a saddle, and its search for lower states, in the DFT code, 10 runs (49 atoms): 35 to 154 s each on one H100.", "r²SCAN+rVV10 single point of a clean slab, with the search for lower states, in the DFT code (48 atoms): 441 s on 16 vCPUs (Intel Xeon).", "r²SCAN+rVV10 states of a free atom in the DFT code (1 atoms): 40 s on 8 vCPUs (AMD EPYC).", "r²SCAN+rVV10 single point of a clean slab, for its band edges, in the DFT code (48 atoms): 10 s on 32 vCPUs (Intel Xeon).", "rev-vdW-DF2 scan of a sheet's lattice constant in the DFT code (3 atoms): 22 s on 8 vCPUs (AMD EPYC).", "rev-vdW-DF2 relaxation of a clean slab, 2 runs (48 atoms): 20 to 241 s each on 16 vCPUs (Intel Xeon 6975P-C, Intel Xeon Platinum 8488C).", "rev-vdW-DF2 single point of a clean slab, with the search for lower states, in the DFT code (48 atoms): 79 s on 16 vCPUs (AMD EPYC).", "rev-vdW-DF2 states of a free atom in the DFT code (1 atoms): 35 s on 8 vCPUs (Intel Xeon).", "rev-vdW-DF2 points that settle a minimum, and its search for lower states, in the DFT code, 5 runs (49 atoms): 29 to 84 s each on one H100.", "rev-vdW-DF2 single points that steer the search in the DFT code, 9 runs (49 atoms): 12 to 22 s each on one H100.", "rev-vdW-DF2 points that settle a saddle, and its search for lower states, in the DFT code, 7 runs (49 atoms): 35 to 63 s each on one H100.", "search for sites and paths on the learned potential PET-OMat-S v1.0.0, corrected to the DFT points so far (49 atoms): 121 s on 16 vCPUs (Intel Xeon).", "PBEsol scan of a sheet's lattice constant in the DFT code (3 atoms): 17 s on 8 vCPUs (AMD EPYC).", "PBEsol relaxation of a clean slab, 2 runs (48 atoms): 15 to 191 s each on 16 vCPUs (AMD EPYC, Intel Xeon).", "PBEsol single point of a clean slab, with the search for lower states, in the DFT code (48 atoms): 82 s on 16 vCPUs (Intel Xeon).", "PBEsol states of a free atom in the DFT code (1 atoms): 12 s on 8 vCPUs (AMD EPYC).", "PBEsol points that settle a minimum, and its search for lower states, in the DFT code, 3 runs (49 atoms): 30 to 41 s each on one H100.", "PBEsol single points that steer the search in the DFT code, 4 runs (49 atoms): 11 to 15 s each on one H100.", "PBEsol points that settle a saddle, and its search for lower states, in the DFT code, 5 runs (49 atoms): 44 to 87 s each on one H100.", "HSE06+D3(BJ) single point of a clean slab, with the search for lower states, in the DFT code (48 atoms): 46 s on one H100.", "HSE06+D3(BJ) states of a free atom in the DFT code (1 atoms): 36 s on 8 vCPUs (Intel Xeon).", "HSE06+D3(BJ) single point of a clean slab, for its band edges, in the DFT code (48 atoms): 9 s on one H100.", "HSE06+D3(BJ) single points, with the search for lower states, in the DFT code (49 atoms): 106 s on one H100."]}